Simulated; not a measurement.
{"formula": "Cs2NaAmF6", "space_group": "Fm-3m", "property": "band gap", "method": {"name": "HSE06, without phonons or spin–orbit coupling", "program": "our DFT code", "known_error": "We have no test on such magnets, and in our tests on four magnetic dioxides of actinides HSE06 missed the measured gap by 0.3 eV on average."}, "notes": ["The least direct gap is taken within one spin.", "With americium this gap may depend on the code: in our one test, of its diiodide, VASP's was 0.4 eV narrower than our DFT code's.", "Spin–orbit coupling, which is left out, splits a partly filled f shell, and may change this gap markedly.", "The remaining notes are on the crystal's structure and ground state.", "Nearly all the compounds of Am from which the hull is built are copies of like elements' compounds, so a missing competing phase is likelier than usual.", "A partly filled 5f shell has several states in r²SCAN, and a calculation can end in one that is up to 0.1 eV per atom above the lowest, with another gap and another ranking of the magnetic orders. In our tests against measurement, r²SCAN bound trivalent americium too weakly, by about 0.8 eV for each Am atom, and tetravalent by 0.4. So it can make americium divalent where it really isn't.", "The ground state's moments on americium are the spins alone, without the orbital moments that spin–orbit coupling brings. In trivalent americium, the usual kind, the orbital moment cancels the spin, so americium may really have no moment.", "r²SCAN puts the filled 5f levels of americium too high and the empty ones too low, so the real gap may be much wider than r²SCAN's, as it was by 1.5 to 2 eV in our tests of three dioxides.", "r²SCAN can choose the wrong magnetic order, or give one to a crystal that really has none."], "caution": "The crystal's structure or ground state is in some doubt; see the notes after the results.", "values": {"band_gap_eV": 3.64, "gap_type": "indirect, but nearly direct", "valence_top_at": "Γ", "conduction_bottom_at": "L", "least_direct_gap_eV": 3.65, "least_direct_gap_at": "L", "band_gap_with_spin_orbit_eV": null}, "structure": {"cell": {"a": 9.174}, "sites": [["Cs", "8c", 0.25, 0.25, 0.25], ["Na", "4a", 0, 0, 0], ["Am", "4b", 0.5, 0.5, 0.5], ["F", "24e", 0.2519, 0, 0]], "relaxed_in": "r²SCAN", "starting_structure": "a guess, made by putting other elements into another crystal's structure, with its cell estimated from like compounds, by learned potentials and a fit to DFT's volumes"}, "ground_state": {"method": "r²SCAN", "program": "our DFT code", "energy_above_hull_meV_per_atom": 13, "band_gap_eV": 0.84, "band_gap_with_spin_orbit_eV": 0.63, "magnetic_order": "ferromagnetic", "kind_of_order_is_decided_in_this_method": false}, "notes_on_the_results": {"notes": ["Both edges belong to the majority spin.", "HSE06 with spin–orbit coupling isn't set up here for magnets. The change that the coupling makes in r²SCAN would leave a gap of 3.43 eV, but what it does to this partly filled shell there needn't hold in HSE06.", "The remaining notes are on the crystal's structure and ground state.", "The magnetic order is undecided, since the lowest states are too close to rank with confidence.", "A distortion to a lower symmetry strains the crystal by up to 1.1% and shifts atoms by up to 0.04 Å, which is averaged out in the structure that is given."]}, "run_times": {"this_property": ["Our DFT code, HSE06 single point with band energies, 2 runs (10 atoms, 50 k-points, bands at 3 k-points, spin-polarised): 57 s to 1.8 min each on 16 vCPUs (Intel Xeon).", "Our DFT code, PBEsol+U single point, 2 runs (10 atoms, 16 k-points, spin-polarised): 6 s each on 4 vCPUs (Intel Xeon).", "Our DFT code, PBEsol+U search for the lowest filling of the orbitals (10 atoms, 16 k-points, spin-polarised, light settings): 19 s on 4 vCPUs (Intel Xeon).", "Together these used 46 vCPU-minutes."]}}